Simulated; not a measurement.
{"formula": "MgGaF5", "space_group": "C222_1", "property": "second-order optical susceptibility", "method": {"name": "r²SCAN perturbation theory to third order, for the electrons at low frequency with the ions held", "program": "The DFT code, with our own scripts for the figures over directions", "known_error": "In our tests on 17 crystals with gaps over 1.5 eV in r²SCAN, a main entry was typically 15% from the one measured with infrared light and at worst 3 times it, in NaNO₂, and small entries were far rougher."}, "notes": ["The response has local fields but no excitons, and keeps r²SCAN's own gap, which is about 6.8 eV on its k-mesh, though a mesh can miss the band edges.", "d is half of χ⁽²⁾, in Voigt's notation with x, y and z along a, b and c. Symmetry, and Kleinman's at low frequency, gives the entries that aren't listed, and all change sign in the inverted crystal.", "A powder's d is Kurtz and Perry's root mean square over orientations, which ignores phase matching. The largest d is a size, without its sign.", "Miller's ratio is the powder's d over the cube of the mean linear susceptibility.", "The remaining notes are on the crystal's structure and ground state.", "The gap of a halide in r²SCAN is typically 25 to 35% too narrow, by our tests."], "structure": {"cell": {"a": 4.744, "b": 14.141, "c": 4.575}, "sites": [["Mg", "4b", 0, 0.1887, 0.25], ["Ga", "4b", 0, 0.4083, 0.25], ["F", "4a", 0.6626, 0, 0], ["F", "8c", 0.1716, 0.3026, 0.0338], ["F", "8c", 0.1953, 0.1018, 0.9973]], "relaxed_in": "r²SCAN", "starting_structure": "a calculated one, made by putting other elements into a structure from the Materials Project or the Crystallography Open Database and relaxing it with the learned potential PET-OMat"}, "values": {"powder_d_pm_per_V": 0.02, "largest_d_with_pump_and_harmonic_polarised_alike_pm_per_V": 0.03, "light_polarised_for_that_d": "at θ = 55° from z and φ = 45° from x", "d_pm_per_V": {"d14": -0.02}, "refractive_indices_for_light_polarised": {"along a": 1.448, "along b": 1.468, "along c": 1.46}, "miller_ratio_pm_per_V": 0.014}, "ground_state": {"method": "r²SCAN", "program": "dft", "energy_above_hull_meV_per_atom": 17, "magnetic_order": "none"}, "run_times": {"this_property": ["r²SCAN DFPT Raman tensors and χ⁽²⁾ with their ground state (14 atoms, 24 k-points, 5×5×5 k-mesh for the density and further k-points of its own for the field's response): 66 s on 16 vCPUs (Intel Xeon)."]}}